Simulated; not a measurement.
{"formula": "SrBe13", "space_group": "Fm-3c", "property": "orbital make-up of the electronic states", "method": {"name": "r²SCAN, with Löwdin's projections of the states", "program": "our DFT code", "known_error": "In our tests on 61 crystals, our DFT code and VASP agreed within 0.05 eV on a centre and 1 point on a share nine times in ten, but another choice of orbitals often changes a share by 10 to 60% of itself, and typically moves a centre by 0.1 eV, or by 0.3 for an early metal's d and 0.7 for a metal's p."}, "notes": ["Our DFT code projects the states on free atoms' orbitals, made orthogonal by Löwdin's method, and our own script averages over energy, so counts and shares are approximate.", "Densities of states are of both spins, and are converged to about 5%, except beside narrow peaks and in dips. Those at the Fermi level are averaged over about 0.1 eV, so beside a steep edge they take in its tail.", "The empty d shell of Sr is projected on for the shares, and not for the counts.", "The d shell of Sr is wide enough to take in part of the neighbours' states, so its weight at the Fermi level can be too high."], "caution": "Some of these results are doubtful; see the notes after them.", "structure": {"cell": {"a": 10.411}, "sites": [["Sr", "8a", 0.25, 0.25, 0.25], ["Be", "8b", 0, 0, 0], ["Be", "96i", 0, 0.11, 0.1755]], "relaxed_in": "r²SCAN", "starting_structure": "a calculated one from the Materials Project"}, "values": {"states_at_the_fermi_level_per_eV_per_atom": 0.1, "mean_states_per_eV_per_atom_in_ranges_from_the_fermi_level": {"−1.5 to 0 eV": 0.18, "−0.3 to 0 eV": 0.081, "0 to 0.3 eV": 0.18, "0 to 1.5 eV": 0.16}, "shares_at_the_fermi_level_percent": {"Sr 4d": 16, "the rest": 84}, "states_at_the_fermi_level_per_eV_per_atom_of_its_element": {"Sr 4d": 0.24}}, "ground_state": {"method": "r²SCAN", "program": "our DFT code", "energy_above_hull_meV_per_atom": 0, "magnetic_order": "none"}, "notes_on_the_results": {"notes": ["This analysis names no shell of its elements.", "Within 1.5 eV of the Fermi level the density of states, per eV and atom and averaged over about 0.1 eV, is highest (0.42) at the lower end of that range. Within 1.5 eV of the Fermi level it is lowest (0.073) at −0.25 eV.", "The rest of the states lies in shells that aren't named, such as most elements' outer s, or in no orbital, as between the atoms. At the Fermi level it is so large that the named shells are a poor description. Most metals' empty p shells aren't projected on, so their neighbours' counts and shares take in part of that weight."]}, "run_times": {"this_property": ["Our DFT code, r²SCAN single point with density of states (28 atoms, 6×6×6 k-mesh, 11×11×11 k-mesh for the density of states): 10 s on 16 vCPUs (AMD EPYC)."]}}